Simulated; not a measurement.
{"formula": "MnAl2Cl8", "space_group": "C2/c", "property": "band gap", "method": {"name": "HSE06, without phonons or spin–orbit coupling", "program": "dft"}, "notes": ["Excitations within a partly filled d shell can absorb light far below this gap.", "The remaining notes are on the crystal's structure and ground state.", "r²SCAN+U+rVV10 can choose the wrong magnetic order, or give one to a crystal that really has none."], "caution": "The crystal's structure or ground state is in some doubt; see the notes after the results.", "structure": {"cell": {"a": 16.981, "b": 7.583, "c": 11.672, "beta": 131.75}, "sites": [["Mn", "4e", 0, -0.0165, 0.25], ["Al", "8f", 0.0905, 0.2579, 0.5351], ["Cl", "8f", 0.0696, 0.2288, 0.1837], ["Cl", "8f", 0.0917, 0.2548, 0.7225], ["Cl", "8f", 0.1619, 0.0208, 0.5328], ["Cl", "8f", 0.1633, 0.4894, 0.5482]], "relaxed_in": "r²SCAN+U+rVV10 (U = 1.7 eV on Mn)", "starting_structure": "a calculated one from the Alexandria database"}, "values": {"band_gap_eV": 5.64, "gap_type": "direct", "valence_top_at": "Γ", "conduction_bottom_at": "Γ", "least_direct_gap_eV": 5.64, "sizes_of_the_largest_moments_within_atomic_spheres_μB": {"Mn": 4.51}}, "ground_state": {"method": "r²SCAN+U+rVV10", "program": "dft", "energy_above_hull_meV_per_atom": 19, "band_gap_eV": 4.72, "magnetic_order": "antiferromagnetic", "kind_of_order_is_decided_in_this_method": false}, "notes_on_the_results": {"notes": ["The remaining notes are on the crystal's structure and ground state.", "The crystal's relaxation moved far from the starting structure.", "The magnetic order is undecided, since the lowest states are too close to rank with confidence.", "The gap depends on the order: in r²SCAN+U+rVV10 and on the same k-points, another state, with a net moment of 5.0 μB per formula unit, has a gap that is 0.09 eV narrower."], "on_the_method": {"known_error": "We have no test on such salts of divalent manganese, and in our tests on ten ionic halides without moments, to which it gave 4 to 6 eV, HSE06 was 1.1 to 2.6 eV narrower than the measured band gap."}}, "run_times": {"this_property": ["HSE06 single point with band energies (22 atoms, 16 k-points, bands at 3 k-points, spin-polarised): 2.0 min on 16 vCPUs (Intel Xeon)."]}}